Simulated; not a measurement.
{"formula": "Ho5Mg24", "space_group": "I-43m", "property": "surface energy and work function", "of": {"face": "(1 1 0)", "termination": "2 Mg, with HoMg2 at 0.13 Å beneath it as cut"}, "method": {"name": "r²SCAN on a slab", "program": "our DFT code", "known_error": "In our r²SCAN tests, work functions were 0.2 eV too low on average and up to 0.7 (37 faces of 16 crystals), and five elements' mean surface energies within 21% of measurement; compounds' are untested."}, "notes": ["The surface stress is rough: in our test on one face of a metal, it went from 0.8 to 1.9 N/m with the mesh and the thickness.", "The cut breaks 27.0 Mg–Mg (2.94 to 3.40 Å) and 13.5 Ho–Mg (3.22 to 3.64 Å) bonds per nm², for the two new faces together.", "The slab is bare and stoichiometric. A learned potential (PET-OMat) chose its cut and starting positions, from which r²SCAN relaxed it. A reconstruction may have been missed, and no other thickness was tried.", "The remaining notes are on the crystal's structure and ground state.", "Ho is calculated as trivalent, with its 4f electrons held in the core, so their moment and levels are left out. Its PAW file is pslibrary's, regenerated with an added f projector that was set by agreement with VASP."], "values": {"surface_energy_J_per_m2": 0.85, "work_function_eV": 3.48, "tensile_surface_stress_averaged_over_directions_N_per_m": 0.3, "outer_atoms_move_out_from_slab_middle_A": {"Mg": -0.2}}, "structure": {"cell": {"a": 11.207}, "sites": [["Ho", "2a", 0, 0, 0], ["Ho", "8c", 0.1867, 0.1867, 0.1867], ["Mg", "24g", 0.0901, 0.0901, 0.7188], ["Mg", "24g", 0.1436, 0.1436, 0.4674]], "relaxed_in": "r²SCAN", "starting_structure": "a calculated one from the Materials Project", "slab": {"atoms": 58, "thickness_A": 15.8, "surface_cell": {"a": 9.71, "b": 9.71, "gamma": 109.5}}}, "ground_state": {"method": "r²SCAN", "program": "our DFT code", "energy_above_hull_meV_per_atom": 4, "magnetic_order_without_4f_moments": "none"}, "run_times": {"this_property": ["The learned potential PET-OMat, first guess at the structure, which DFT may not use (29 atoms): 28 s on 4 vCPUs (AMD EPYC).", "The learned potential PET-OMat, screening and relaxations of candidate slabs, 4 runs: from 56 s (at most 112 atoms, 1 face) to 2.1 min (at most 112 atoms, 4 faces) on 16 vCPUs, summing to 6.0 min.", "Our DFT code, r²SCAN relaxation in a fixed cell, 6 runs (cell with vacuum): from 45 s (58 atoms, 16 k-points, 4 steps) to 9.2 min (87 atoms, 12 k-points, 5 steps) on 16 vCPUs, summing to 16 min.", "Our DFT code, r²SCAN single point, 9 runs: from 37 s (58 atoms, 25 k-points, cell with vacuum) to 7.0 min (87 atoms, 24 k-points, cell with vacuum) on 16 vCPUs, summing to 29 min.", "Together these used 14 vCPU-hours.", "These runs were for 6 cuts of its faces together."]}}